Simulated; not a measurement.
{"title": "A matched pair for the selective deposition of TiN: TiI₄, with aniline as the inhibitor, on TiN(100) and on Si₃N₄", "precursor": "TiI₄ [titanium tetraiodide]", "inhibitor": "aniline", "series": ["Selective deposition: each precursor, after aniline, on two surfaces. The first is bare TiN(100), and the second is amorphous Si₃N₄ with 4.3 NH₂ and 4.3 NH per nm²"], "method": "Plane-wave PAW DFT, on periodic slabs. Learned potentials quenched any glass and proposed the poses and paths, and r²SCAN+rVV10 refined the lowest, so it gives the structures, bond lengths and charges. The other functionals' energies are single points on those structures, with hybrids only where the slab has a gap. A lower pose or path may exist, and only a few sorts of first reaction were searched. On a layer those were up to three sorts at what is left of the surface, and one attack on the inhibitor.", "known_errors": "Such calculations failed our test of whether they predict a measured selectivity. A kinetic rule, which we fixed beforehand, turned their energies into a call of growth on one surface, on the other, or with no selectivity. It was right for 22 of 50 published cases (44%), where always saying “no selectivity” is right for 25. Of the 25 selective cases it got 6 and had 3 backwards, and it called 9 of the other 25 selective. Where all the functionals agreed it was right for 19 of 38. On 24 further cases it got 11, as does that same guess. This tests the slabs, the energies and that rule together, and says nothing of any one energy's accuracy. The simpler comparisons of rates that are given here weren't tested themselves, and neither they nor the methods' agreement should be read as a forecast of whether or where a film grows. Each surface is one small, ideal patch, which is taken to stay as it is. A rate is that of the most reactive site that was found, however scarce, so a face with few such sites can seem as reactive as one with many. Steps, grain boundaries, dirt, later reactions, the precursor's decomposition in the gas and the growth of nuclei are left out, so a ratio of first steps' rates isn't a film's selectivity. This method's transition states missed our check against measurements: r²SCAN+rVV10 put 18 of 19, mostly of small molecules on silicon and metals, lower against the gas than experiments do, and was off by 0.38 eV on average (76% of their mean size, or 3.7 decades in a rate at 250 °C), and rev-vdW-DF2 by 0.30 eV (59%). A second check judged r²SCAN+rVV10's mean errors by pass marks that we fixed beforehand. Its measurements are mostly of small molecules, and its desorptions mostly of weakly bound ones, near 200 K. The 55 free-energy barriers to desorption from metals were 22% off, mostly too high, which passes, but is no better than guessing one value for all (rev-vdW-DF2 was 30% off, mostly too low, and misses). Without Au and Ag r²SCAN+rVV10's error is 32%, which would miss. The 31 on bare oxides and graphite were 18% off, which passes (rev-vdW-DF2 was 29% off, and misses). The 20 prefactors of desorption were 1.5 decades off, mostly too high, which only just passes, but is no better than guessing one value for all. The 16 free-energy barriers to a first reaction on metals were 26% off, mostly too low, which misses (rev-vdW-DF2 was 26% off, mostly too low, and misses). The 14 free-energy barriers to a layer's decomposition on metals were 51% off, mostly too high, which misses, and is no better than guessing one value for all (rev-vdW-DF2 was 50% off, and misses). The worst was four times too high, in a perfect layer that left its fragments no free site, and 3 more layers gave no value. The 10 chances that a precursor reacts at a collision were 4.2 decades off, too high in 8, which misses, and is no better than guessing one value for all (rev-vdW-DF2 was 4.0 decades off, too high in 8, and misses). About half of those references are our estimates from the dose that saturates a face, whereas the calculation is for its best site. The 12 chances that H₂ or CH₄ reacts at a collision with a metal were 1.6 decades off, too high in 12, which passes (rev-vdW-DF2 was 1.0 decades off, too high in 10, and passes). The 43 full layers' densities were 27% off, which misses. On metals the outcome was right for 42 of 43 molecules that react on heating, and 18 of 27 that leave whole, which misses. Another 5 of its slowest cases hadn't ended. No rate was checked for a precursor of Mo, Ru or Hf, on a native oxide, or for any precursor on a layer. The Si₃N₄ slab isn't in its lowest form. The values here count from the slab as it was prepared, unless they say otherwise.", "definitions": "Energies are electronic ones, in eV, with no zero-point term. A binding energy, a top and a reaction energy count from the surface and the molecule apart, and are negative where they lie lower. A reaction's top is its highest saddle, or what stands in for one, and its products may lie higher still. Its barrier is that top above the whole molecule's bound state, as it's given. No barrier was searched between that state and the gas or a path's start, so the desorption barrier is taken as the binding's size. A reaction's values are those of the site where its path was followed, and its product may lie lower at another. A table of the fastest reaction's rates takes each method's own fastest at each temperature. But on a layer each reaction's way in from the gas was followed too, and gives the top where it's the harder step. A star marks what is bound to the surface, and ·H a molecule or ligand that has taken up a hydrogen.", "rates": {"about": "Rates are by transition-state theory, from each named method's energies on r²SCAN+rVV10's structures, with a value for each temperature. The spread is the range of the methods' logarithms. rev-vdW-DF2 and optB88-vdW are close kin, so their agreement shows little. Gases are ideal, with their translation, rigid rotation, symmetry number and spin. Calculated vibrations are r²SCAN+rVV10's harmonic ones, of the whole molecule and of the surface's light atoms that it engages. A small imaginary one counts as real, and any under 50 cm⁻¹ is raised to that. Vibrations from the clean face are r²SCAN+rVV10's harmonic ones for the same sort of state without the inhibitor, so they leave out any entropy that crowding takes. Estimated vibrations come from a rule of ours, which turns a gas's rigid motions into soft vibrations and is fitted to calculated ones, so their prefactors are only typical ones. On 919 calculated states, most of them outside that fit, it misses the free energy's thermal part by 12% on average (about 13-fold in a rate at 280 °C), and by far more with bulky ligands, so it's shifted to match a like calculated state where there is one. Every site is taken to cover 0.2 nm², to match the calculated one, to ignore its neighbours and to trap each molecule that strikes it while it's empty. Desorption follows from that by detailed balance. “At once” marks a constant over kT/h, about 10¹³ s⁻¹, where this theory fails and no spread is given. A reaction's rate is how fast an unreacted site is converted for good, if that were its only reaction. A product can fall back until its by-product leaves, or until a further step uses it up, which is assumed to take a second. Only the time that a site spends unreacted is counted, so a rate can exceed that step's. An H atom that splits off an arriving molecule on a metal is assumed not to return. The rate includes the wait for a molecule, so it can't exceed the collisions, and methods that all reach that limit may still differ on the barrier. Tunnelling, other conformers and a weakly bound molecule's free gliding are left out, so the spread isn't the whole error. These are single steps on an ideal face, and not rates of growth.", "celsius": [250, 400, 550], "pressures_Pa": {"precursor": 10, "inhibitor": 100}}, "surfaces": {"TiN(100)": {"is": "bare TiN(100)", "work_function_eV": {"r²SCAN+rVV10": 2.79}}, "Si₃N₄": {"is": "amorphous Si₃N₄ with 4.3 NH₂ and 4.3 NH per nm²", "note": "This is one patch of 1.2 nm² of one glass, whose sites differ from each other and from other patches'. Its top has tetrahedra that share an edge, which may be unusually reactive.", "slab's_band_edges_from_the_vacuum_eV": {"r²SCAN+rVV10": {"highest_filled": -4.53, "lowest_empty": -0.76}, "HSE06-D3(BJ)": {"highest_filled": -5.15, "lowest_empty": -0.75}}}}, "precursor_on_the_clean_surfaces": {"TiN(100)": {"cell": "1.16 nm², 104 atoms before the gas, 3×3 k-points and 510 eV", "whole_molecule": {"held_by": "1 bond between its Ti and the face's N and 4 bonds between its I and the face's Ti", "shortest_distances_Å": {"its Ti to the face's N": 1.98, "its I to the face's Ti": 2.88}, "its_most_stretched_bond": "Ti–I, by 10%", "bader_charge_of_the_bound_molecule_e": -0.89, "binding_energy_eV": {"r²SCAN+rVV10": -4.49, "rev-vdW-DF2": -3.84, "optB88-vdW": -4.01, "spread": "0.65 eV (14%)"}, "vibrations": "calculated", "desorption": {"log10_prefactor_per_second_at_400_C": 18.1, "log10_rate_constant_per_second": {"r²SCAN+rVV10": [-23.8, -14.4, -8.5], "rev-vdW-DF2": [-17.6, -9.6], "optB88-vdW": [-19.1, -10.8, -5.6]}}}, "fastest_reaction_by_r²SCAN+rVV10_at_400_C": {"equation": "TiI₄ → TiI₃* + I*", "doubts": ["Some of these results are doubtful; see the notes after them."], "sort": "scission of its Ti–I bond", "lengths_at_its_top_Å": {"Ti–I, parting": 4.3}, "bader_charge_of_the_gas's_atoms_at_its_end_e": -0.94, "reaction_energy_eV": {"r²SCAN+rVV10": -3.81, "rev-vdW-DF2": -3.14, "optB88-vdW": -3.34, "spread": "0.67 eV (18%)"}, "vibrations": "calculated", "log10_prefactor_per_second_at_400_C": 13.1, "notes_on_the_results": {"doubts": ["By r²SCAN+rVV10 at 400 °C its product mostly falls back, so its rate rests on the assumed further step, and would be higher if that is quicker."]}}}, "Si₃N₄": {"cell": "1.16 nm², 105 atoms before the gas, 1×1 k-points and 510 eV", "doubts": ["Some of these results are doubtful; see the notes after them."], "whole_molecule": {"held_by": "1 bond between its Ti and the face's N and 3 hydrogen bonds between its I and the face's H", "shortest_distances_Å": {"its Ti to the face's N": 1.84, "its I to the face's H": 2.51}, "its_most_stretched_bond": "Ti–I, by 12%", "bader_charge_of_the_bound_molecule_e": -0.38, "binding_energy_eV": {"r²SCAN+rVV10": -1.93, "rev-vdW-DF2": -1.7, "optB88-vdW": -1.91, "HSE06-D3(BJ)": -2.61, "ωB97M-V": -2.24, "spread": "0.91 eV (47%)"}, "vibrations": "calculated", "desorption": {"log10_prefactor_per_second_at_400_C": 18.1, "log10_rate_constant_per_second": {"r²SCAN+rVV10": [1.0, 4.8], "rev-vdW-DF2": [3.2, 6.5, 8.6], "optB88-vdW": [4.9, 7.3], "HSE06-D3(BJ)": [-5.6, -0.3, 3.0], "ωB97M-V": [-2.0, 2.5, 5.3]}}}, "fastest_reaction_by_r²SCAN+rVV10_at_400_C": {"equation": "N–H* + TiI₄ → N–TiI₃* + HI", "sort": "exchange of its I with the face's N–H", "lengths_at_its_top_Å": {"N–H, parting": 1.02, "Ti–I, parting": 3.55, "Ti–N, forming": 2.25}, "reaction_energy_with_the_by_product_in_the_gas_eV": {"r²SCAN+rVV10": -0.54, "rev-vdW-DF2": -0.38, "optB88-vdW": -0.5, "HSE06-D3(BJ)": -0.95, "spread": "0.57 eV (106%)"}, "desorption_barrier_of_the_by_product_eV": {"r²SCAN+rVV10": 1.02, "rev-vdW-DF2": 0.92, "optB88-vdW": 1.0, "HSE06-D3(BJ)": 1.16, "spread": "0.24 eV (24%)"}, "vibrations": "calculated", "log10_prefactor_per_second_at_400_C": 11.7, "notes_on_the_results": {"doubts": ["Bonds other than its own changed too, and the energies include that.", "At its path's end the HI has given its proton to another atom, so its desorption energy includes its forming again."]}}, "notes_on_the_results": {"doubts": ["One of the face's protons moved to, or well towards, another atom under the bound molecule. The binding includes that, and no barrier to it was searched for."]}}}, "inhibitor_on_the_clean_surfaces": {"TiN(100)": {"cell": "1.16 nm², 104 atoms before the gas, 3×3 k-points and 510 eV", "whole_molecule": {"held_by": "1 bond between its N and the face's Ti", "shortest_distances_Å": {"its N to the face's Ti": 2.37}, "bader_charge_of_the_bound_molecule_e": -0.05, "binding_energy_eV": {"r²SCAN+rVV10": -1.35, "rev-vdW-DF2": -1.16, "optB88-vdW": -1.31, "spread": "0.19 eV (14%)"}, "vibrations": "calculated", "desorption": {"log10_prefactor_per_second_at_400_C": 17.4, "log10_rate_constant_per_second": {"r²SCAN+rVV10": [5.7, 9.9], "rev-vdW-DF2": [7.5, 9.7, 11.1], "optB88-vdW": [6.0, 8.6, 10.2]}}}, "fastest_reaction_by_r²SCAN+rVV10_at_400_C": {"equation": "aniline → NHPh* + H*, by N–H scission, with the H going to the face's N", "doubts": ["Some of these results are doubtful; see the notes after them."], "sort": "scission of its N–H bond at the face's N", "lengths_at_its_top_Å": {"N–H, parting": 1.37, "H–N, forming": 1.25}, "bader_charge_of_the_gas's_atoms_at_its_end_e": -0.31, "vibrations": "calculated and estimated", "log10_prefactor_per_second_at_400_C": 12.8, "notes_on_the_results": {"doubts": ["By r²SCAN+rVV10 at 400 °C its H could return within a second, so its rate holds only if that H is carried off."]}}, "other_reactions": [{"equation": "aniline → C₆H₆N* + H*, by C–H scission, on the face's metal atoms", "doubts": ["Some of these results are doubtful; see the notes after them."], "notes_on_the_results": {"doubts": ["Its reaction energy is that of a lower form of the product, to which no way was calculated."]}}, {"equation": "aniline → C₆H₆N* + H*, by C–H scission, with the H going to the face's N", "notes_on_the_results": {"doubts": ["At 400 °C its product mostly falls back."]}}]}, "Si₃N₄": {"cell": "1.16 nm², 105 atoms before the gas, 1×1 k-points and 510 eV", "whole_molecule": {"held_by": "1 hydrogen bond between its H and the face's N", "shortest_distances_Å": {"its H to the face's N": 2.11}, "bader_charge_of_the_bound_molecule_e": -0.02, "binding_energy_eV": {"r²SCAN+rVV10": -0.89, "rev-vdW-DF2": -0.82, "optB88-vdW": -0.97, "HSE06-D3(BJ)": -0.98, "ωB97M-V": -0.91, "spread": "0.16 eV (18%)"}, "vibrations": "calculated", "desorption": {"log10_prefactor_per_second_at_400_C": 16.9, "log10_rate_constant_per_second": {"r²SCAN+rVV10": [9.6, 11.3, 12.3], "rev-vdW-DF2": [10.3, 11.8, 12.7], "optB88-vdW": [10.6, 11.7], "HSE06-D3(BJ)": [10.6, 11.7], "ωB97M-V": [9.4, 11.1]}}}, "fastest_reaction_by_r²SCAN+rVV10_at_400_C": {"equation": "NH₂* + aniline → NHPh* + NH₃", "sort": "condensation of its N–H with the face's N–H group", "lengths_at_its_top_Å": {"N–H, parting": 1.7, "H–N, forming": 1.06, "Si–N, forming": 2.51}, "reaction_energy_with_the_by_product_in_the_gas_eV": {"r²SCAN+rVV10": -0.27, "rev-vdW-DF2": -0.25, "optB88-vdW": -0.33, "HSE06-D3(BJ)": -0.35, "ωB97M-V": -0.32, "spread": "0.10 eV (37%)"}, "desorption_barrier_of_the_by_product_eV": {"r²SCAN+rVV10": 0.51, "rev-vdW-DF2": 0.48, "optB88-vdW": 0.54, "HSE06-D3(BJ)": 0.51, "ωB97M-V": 0.5, "spread": "0.06 eV (12%)"}, "vibrations": "calculated and estimated", "log10_prefactor_per_second_at_400_C": 11.5}, "other_reactions": [{"equation": "aniline → NHPh* + H*, by N–H scission, opening one of the face's Si–N bonds", "notes_on_the_results": {"doubts": ["At 400 °C its product mostly falls back."]}}]}}, "inhibitor_layers": {"TiN(100)": {"form": "a layer of C₆H₆N from aniline, held by N–Ti bonds (aniline → C₆H₆N* + ½ H₂)", "doubts": ["Some of these results are doubtful; see the notes after them."], "molecules_in_the_cell": 8, "height_Å": 6.5, "bonds_to_the_face": {"N–Ti": {"for_each_molecule": 1.0, "mean_Å": 1.97}}, "share_of_the_face_hidden_from_above": 0.92, "widest_opening_from_above_Å": 0.9, "widest_opening_with_one_missing_Å": 2.0, "energy_of_adding_the_first_eV": {"r²SCAN+rVV10": -1.27, "rev-vdW-DF2": -0.99, "optB88-vdW": -1.19, "spread": "0.28 eV (22%)"}, "notes_on_the_results": {"doubts": ["The program warned of the cell with 4 molecules (density in vacuum).", "The program warned of the cell with 5 molecules (density in vacuum).", "The program warned of the cell with 6 molecules (density in vacuum).", "The program warned of the cell with 7 molecules (density in vacuum).", "The program warned of the cell with 8 molecules (density in vacuum).", "The program warned of the cell with 9 molecules (density in vacuum).", "The program warned of the layer with a hole (density in vacuum)."]}}, "Si₃N₄": {"no_layer": "No layer was built, since by r²SCAN+rVV10 the whole molecule leaves within a second even at 100 °C, and no reaction that was found would leave a lasting product within an hour at 1 kPa and up to 400 °C."}}, "precursor_on_a_full_layer": {"TiN(100)": {"cell": "1.78 nm², with 264 atoms in the slab and its layer, 2×2 k-points and a cutoff of 510 eV", "whole_molecule": {"held_by": "no bond or hydrogen bond, going by distances", "shortest_distances_Å": {"its I to an inhibitor's H": 3.11}, "height_of_its_Ti_above_the_undisturbed_layer's_highest_heavy_atom_Å": 4.0, "bader_charge_of_the_bound_molecule_e": -0.23, "binding_energy_eV": {"r²SCAN+rVV10": -0.53, "rev-vdW-DF2": -0.45, "optB88-vdW": -0.64, "spread": "0.19 eV (36%)"}, "vibrations": "estimated", "desorption": {"log10_rate_constant_per_second": {"r²SCAN+rVV10": ["at once", "at once", "at once"], "rev-vdW-DF2": ["at once", "at once", "at once"], "optB88-vdW": [12.6, "at once", "at once"]}}}, "other_reactions": [{"equation": "TiI₄ → TiI₃* + I*", "doubts": ["Some of these results are doubtful; see the notes after them."], "r²SCAN+rVV10": {"reaction_energy_eV": 0.47}, "notes_on_the_results": {"doubts": ["At 400 °C its product mostly falls back.", "Its saddle wasn't followed down to the reactants and the products."]}}]}}, "precursor_on_a_layer_with_one_molecule_missing": {"TiN(100)": {"cell": "1.78 nm², with 251 atoms in the slab and its layer, 2×2 k-points and a cutoff of 510 eV", "whole_molecule": {"held_by": "no bond or hydrogen bond, going by distances", "shortest_distances_Å": {"its I to an inhibitor's H": 3.22}, "bader_charge_of_the_bound_molecule_e": -0.27, "binding_energy_eV": {"r²SCAN+rVV10": -0.72, "rev-vdW-DF2": -0.6, "optB88-vdW": -0.84, "spread": "0.24 eV (33%)"}, "vibrations": "estimated", "desorption": {"log10_prefactor_per_second_at_400_C": 17.4, "log10_rate_constant_per_second": {"r²SCAN+rVV10": [11.8, 13.0, "at once"], "rev-vdW-DF2": [13.0, "at once", "at once"], "optB88-vdW": [10.7, 13.1]}}}, "other_reactions": [{"equation": "[C₆H₆N]* + TiI₄ → I* + [C₆H₆N]TiI₃*, where the inhibitor's group is in square brackets", "doubts": ["Some of these results are doubtful; see the notes after them."], "r²SCAN+rVV10": {"reaction_energy_eV": -0.65}, "notes_on_the_results": {"doubts": ["At 400 °C its product mostly falls back.", "Its product is a neutral TiC₆H₆NI₃ with no bond to the face or the layer, which could desorb. That wasn't calculated, so its rate isn't that of anything's staying, and leaves out any escape before that product falls back.", "Other bonds changed too, or an inhibitor was pushed up, and the energies include that."]}}]}}, "comparison": {"about": "These are calculated steps on ideal slabs, and no forecast of whether or where a film grows, even where the methods agree. A rule that we built on such steps called 22 of 50 published cases of selective deposition rightly (44%), where always saying “no selectivity” gets 25. What follows comes from the same states as the rates above. The precursor's uptake is how often an empty site gains it for at least a second. Where the bound molecule stays that long, every collision is assumed to count, less any that a calculated saddle before that state turns back. Otherwise it's the collisions times the chance of its likeliest reaction that leaves its central atom there. It has a range where a product can fall back or carry that atom off, or where the whole molecule, if it ignored its neighbours, would fill most sites but leaves within a second, as the further step that uses that state up takes a second or no time. Where r²SCAN+rVV10 has a by-product leave within that second, its calculated exit is the further step, and gives no range. By our own criterion the inhibitor stays where a lone molecule takes the layer's form within 100 s at 100 Pa, and then can't return to the gas within a second. A form that loses an H to a metal, or an acidic one to a bare metallic nitride's N or a metal's adsorbed O (whose hop to the metal is assumed), stays instead unless it's over 0.2 eV uphill in free energy, with that H adsorbed or gone as H₂ at 0.1 Pa, and always where we lack the H's energy. The layer is then taken to be complete, unless heat removes one of its molecules, or takes one over the top of a scission on a metal (other than a β hydrogen's), within a second, which may only thin it, and the precursor then has no rate. Nor has it where a form that wouldn't last crosses such a top, or loses one of two fragments other than H, sooner than it returns to the gas. Otherwise, where no form stays the surface is taken to be clean, though a few molecules may still break there, and where only another form does, whose layer wasn't calculated, the precursor has no rate. A layer is full by our own cut-off on what a further molecule gains, and a missing molecule's site is as it was before the inhibitor came. Further bonds, cross-links and reactions of a molecule's leftover ligands are left out, and only a few sorts of loss were searched. A form that has given off a by-product is assumed not to return, though on a hydroxylated oxide it might, by taking a neighbouring OH's proton.", "the_inhibitor's_fate": {"TiN(100)": {"note": "These leave out its decomposition, which has no calculated rate.", "r²SCAN+rVV10": ["stays unless it decomposes", "stays unless it decomposes", "stays unless it decomposes"], "rev-vdW-DF2": ["stays unless it decomposes", "stays unless it decomposes", "stays but may not fill its layer"], "optB88-vdW": ["stays unless it decomposes", "stays unless it decomposes", "stays unless it decomposes"]}, "Si₃N₄": {"r²SCAN+rVV10": ["reacts too slowly to stay", "reacts too slowly to stay", "reacts too slowly to stay"], "rev-vdW-DF2": ["reacts too slowly to stay", "reacts too slowly to stay", "reacts too slowly to stay"], "optB88-vdW": ["reacts too slowly to stay", "reacts too slowly to stay", "reacts too slowly to stay"], "HSE06-D3(BJ)": ["reacts too slowly to stay", "reacts too slowly to stay", "reacts too slowly to stay"], "ωB97M-V": ["reacts too slowly to stay", "reacts too slowly to stay", "reacts too slowly to stay"]}}, "log10_of_the_precursor's_uptake_on_TiN(100)_over_that_on_Si₃N₄": {"without the inhibitor": {"rev-vdW-DF2": ["0.0 to 1.5", 2.6, 3.3]}}, "at_400_C": {"the inhibitor": "By r²SCAN+rVV10, on TiN(100) the inhibitor stays unless it decomposes, and on Si₃N₄ it reacts too slowly to stay. On TiN(100) the layer's form lasts only if the H that it loses is carried off. On TiN(100) no rate is given for the layer's loss by heat or NH₃. The film's own surface is like TiN(100), so in this model further doses of the inhibitor would fare on the film as they do there.", "without the inhibitor": "By r²SCAN+rVV10, on TiN(100) the precursor binds by 4.5 eV and stays, and is assumed to be taken up at every collision, which is an upper limit, as any barrier on its way in is left out. On Si₃N₄ the precursor is taken up by reacting (N–H* + TiI₄ → N–TiI₃* + HI), at about 10^3 s⁻¹. Its calculated uptake is at least tenfold faster on TiN(100) by all 3 methods. It's over 1 s⁻¹ on both by all 3 methods."}}, "run_times": {"about": "Measured hours of all the calculations that this pair draws on, most of which other records share. A card is a GPU.", "programs": ["dft", "dft", "PET-MAD-S 1.6.0", "simple-dftd3 1.7"], "r²SCAN+rVV10": {"core_hours": 1353.03}, "rev-vdW-DF2": {"core_hours": 161.93}, "optB88-vdW": {"core_hours": 177.83}, "HSE06-D3(BJ)": {"core_hours": 6.73, "card_hours": 0.05}, "ωB97M-V": {"core_hours": 6.4, "card_hours": 0.09}, "searches, and other runs": {"core_hours": 483.03, "card_hours": 0.21}}}